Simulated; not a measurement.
{"formula": "Rh3PtGa2", "space_group": "P2/m", "property": "relaxed structure and formation energy", "method": {"name": "r²SCAN", "program": "dft", "known_error": "On alloys and other crystals with few anions or none in our tests, it missed measured formation enthalpies by 0.05 eV per atom and volumes by 1.5% on average. Its competing phases and elements may have used any of our builds. Put on one zero, their energies agreed within 0.13 meV per atom in nine of ten, but about one magnetic run in fifty ended in another state."}, "notes": ["A learned potential took the relaxation's first steps, and DFT finished it. No distortion of lower symmetry was looked for, except any that an order of spins or orbitals brings, so the crystal may be unstable against one.", "The values with spin–orbit coupling rest on a further run, with no atom moved. All the others leave it out.", "The hull is built from a list of measured and predicted phases of these elements, in the same method. Most of those were relaxed by a learned potential and then loosely by DFT, which in a few left the potential's cell as it was.", "In our tests the cohesive energies of 22 transition metals missed by 0.4 eV per atom on average, and a compound carries its elements' errors in proportion.", "The states at the Fermi level are averaged over about 0.1 eV.", "A label such as Rh1 counts that element's sites, in the structure's order.", "The formation energy is relative to fcc Rh, fcc Pt and α-Ga."], "values": {"formation_energy_eV_per_atom": -0.503, "energy_above_hull_meV_per_atom": 15, "cohesive_energy_eV_per_atom": 5.12, "band_gap_eV": 0.0, "states_at_fermi_level_per_eV_per_atom": 0.67, "unenhanced_sommerfeld_coefficient_mJ_per_K2_per_mol_of_atoms": 1.59, "density_g_per_cm3": 12.75, "volume_Å3_per_atom": 13.96, "magnetic_order": "none", "formation_energy_with_spin_orbit_eV_per_atom": -0.5, "band_gap_with_spin_orbit_eV": 0.0, "states_at_fermi_level_with_spin_orbit_per_eV_per_atom": 0.67, "dimensions_of_bonding": 3, "is_polar": false, "nearest_neighbours_Å": {"Rh–Ga": 2.54, "Pt–Ga": 2.63}, "neighbours": {"Rh1": "4 Ga at 2.60 Å, 4 Pt at 2.68 Å and 4 Rh (2 at 2.79 and 2 at 2.85 Å) [cuboctahedron]", "Rh2": "6 Ga (2 at 2.54, 2 at 2.66 and 2 at 2.71 Å), 2 Pt at 2.78 Å and 5 Rh at 2.79 to 3.01 Å", "Pt": "2 Ga at 2.63 Å, 8 Rh (4 at 2.68 and 4 at 2.78 Å) and 2 Pt at 2.85 Å [cuboctahedron]", "Ga": "8 Rh at 2.54 to 2.71 Å, 1 Pt at 2.63 Å and 2 Ga at 2.85 Å"}, "lowest_mixture_of_other_formulas": [{"formula": "Rh2Ga", "space_group": "Pnma", "share_of_atoms": 0.5, "formation_energy_eV_per_atom": -0.487, "structure_is_from": "Alexandria"}, {"formula": "RhPtGa", "space_group": "Pnma", "share_of_atoms": 0.5, "formation_energy_eV_per_atom": -0.548, "structure_is_by_analogy": true}], "energy_above_that_mixture_meV_per_atom": 14}, "structure": {"cell": {"a": 4.539, "b": 2.849, "c": 6.55, "beta": 98.6}, "sites": [["Rh", "1a", 0, 0, 0], ["Rh", "2m", 0.2742, 0, 0.6463], ["Pt", "1e", 0.5, 0.5, 0], ["Ga", "2n", 0.2127, 0.5, 0.321]], "relaxed_in": "r²SCAN", "before_relaxation": {"source": "a calculated one from the Alexandria database", "space_group": "P2/m", "cell": {"a": 4.569, "b": 2.892, "c": 6.619, "beta": 99.08}, "sites": [["Rh", "1a", 0, 0, 0], ["Rh", "2m", 0.2754, 0, 0.6472], ["Pt", "1e", 0.5, 0.5, 0], ["Ga", "2n", 0.2118, 0.5, 0.321]]}}, "notes_on_the_results": {"notes": ["The crystal lies 15 meV per atom above another structure of this formula, one from Alexandria in space group Pmc2_1. That structure has a formation energy of −0.518 eV per atom and 14.0 Å³ per atom, and is listed with 12 atoms in its primitive cell. On its own mesh of k-points, that structure's gap is zero in r²SCAN.", "No lower state came from starting with parallel or opposed spins."]}, "run_times": {"relaxation_and_ground_state": ["The learned potential PET-MAD, first guess at the structure, which DFT may not use (6 atoms): 21 s on 4 vCPUs (Intel Xeon).", "r²SCAN single point, 8 runs (6 atoms): from 8 s (360 k-points, light settings) to 22 s (1,056 k-points) on 4 vCPUs (Intel Xeon), summing to 1.9 min.", "r²SCAN single point, 4 runs (12 atoms, spin-polarised, light settings): from 9 s (180 k-points) to 13 s (192 k-points) on 16 vCPUs (AMD EPYC), summing to 43 s.", "r²SCAN relaxation, 2 runs (6 atoms): 7 s (440 k-points, 5 steps) and 11 s (1,056 k-points, 4 steps) on 16 vCPUs (AMD EPYC).", "r²SCAN single point with band energies (6 atoms, 490 k-points, bands at 710 k-points): 16 s on 16 vCPUs (Intel Xeon).", "r²SCAN single point with density of states (6 atoms, 252 k-points, 2,016-point k-mesh for the density of states): 12 s on 16 vCPUs (AMD EPYC).", "r²SCAN+SOC single point with density of states (6 atoms, 252 k-points, 2,016-point k-mesh for the density of states): 34 s on 16 vCPUs (AMD EPYC).", "Together these used 42 vCPU-minutes."]}}